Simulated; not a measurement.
{"formula": "CoC2O4·2H2O", "space_group": "C2/c", "property": "surface energy and band edges", "of": {"face": "(0 0 1)", "termination": "2 O, with CH2 at 0.56 Å beneath it as cut", "pattern": "1 of 2 that end so"}, "method": {"name": "r²SCAN+U+rVV10 (U = 2.3 eV on Co) on a slab, with HSE06 for the band edges that are marked so", "program": "dft", "known_error": "Magnets with a gap are untested, and on ten faces of other crystals ionisation energies were on average 0.8 eV too low in r²SCAN and 0.4 eV off in HSE06, and up to 1.7 and 1.1 too low. No slab in those tests had a U."}, "notes": ["The slab was started in the crystal's magnetic order, and no other was tried at the face.", "Layers, chains or molecules can stay where the learned potential left them, with forces under the limit, so the outer atoms' moves are unsure.", "The moments are sizes, for each element's outermost atoms, however deep those lie. Each is within a sphere whose radius is about 0.4 of its atom's shortest bond, so a change in that bond at the face changes the value by that alone.", "The cut breaks only hydrogen bonds, 13.3 H···O (1.78 to 1.80 Å) per nm², for the two new faces together.", "The slab is bare and stoichiometric. A learned potential (PET-OMat) chose its cut and starting positions, from which r²SCAN+U+rVV10 relaxed it, with its middle held. A reconstruction may have been missed.", "The remaining notes are on the crystal's structure and ground state.", "In our tests on oxides, the gap in r²SCAN with a U missed measured ones by 0.5 eV on average, and was about as often too wide as too narrow.", "r²SCAN+U+rVV10 can choose the wrong magnetic order, or give one to a crystal that really has none."], "caution": "Some of these results are doubtful; see the notes after them.", "structure": {"cell": {"a": 11.061, "b": 5.441, "c": 9.382, "beta": 124.47}, "sites": [["Co", "4e", 0, 0.0605, 0.25], ["H", "8f", 0.1681, 0.1531, 0.1434], ["H", "8f", 0.2307, 0.3784, 0.6522], ["C", "8f", 0.0511, 0.4382, 0.8505], ["O", "8f", 0.0885, 0.3565, 0.4247], ["O", "8f", 0.0888, 0.2327, 0.9235], ["O", "8f", 0.1837, 0.0559, 0.2403]], "relaxed_in": "r²SCAN+U+rVV10 (U = 2.3 eV on Co)", "starting_structure": "a measured one from the Crystallography Open Database", "slab": {"atoms": 156, "thickness_A": 23.2, "surface_cell": {"a": 6.16, "b": 9.86, "gamma": 82.1}}}, "values": {"surface_energy_J_per_m2": 0.32, "ionisation_energy_eV": 7.73, "electron_affinity_eV": 4.7, "ionisation_energy_hse06_eV": 8.28, "electron_affinity_hse06_eV": 4.22, "gap_at_face_eV": 3.03, "tensile_surface_stress_averaged_over_directions_N_per_m": 0.6, "outer_atoms_move_out_from_slab_middle_A": {"O": 0.03}, "moment_within_spheres_of_topmost_atoms_μB": {"Co": 2.6}, "their_moment_within_spheres_in_the_crystal_μB": {"Co": 2.64}}, "ground_state": {"method": "r²SCAN+U+rVV10", "program": "dft", "energy_above_hull_meV_per_atom": 41, "magnetic_order": "antiferromagnetic"}, "notes_on_the_results": {"notes": ["In HSE06 the crystal and the slab may have their open shells in different states, so its band edges are less sure.", "In the slab's middle, the orbitals that have a U started from the crystal's own filling. Near its faces they went on from a thinner slab's, which had started from that too. The free atoms were slightly shaken. Some or all of the outer Co ions ended in another filling than the crystal's. The outer ions' other fillings weren't searched, and one may lie lower.", "Another cut of this face, which the learned potential puts about as low or lower, wasn't calculated to the end or failed a check.", "The remaining notes are on the crystal's structure and ground state.", "Its volume ends 6% smaller than in the measured structure from which it began. The calculation leaves out thermal and zero-point expansion."]}, "run_times": {"this_property": ["The learned potential PET-OMat, first guess at the structure, which DFT may not use (52 atoms): 16 s on 4 vCPUs (AMD EPYC).", "The learned potential PET-OMat, screening and relaxations of candidate slabs, 6 runs: from 6 s (at most 96 atoms) to 15 min (at most 200 atoms, 8 faces) on 16 vCPUs, summing to 27 min.", "r²SCAN+U+rVV10 relaxation in a fixed cell, 15 runs (spin-polarised): from 69 s (52 atoms, 24 k-points, 5 steps) to 39 min (104 atoms, 6 k-points, cell with vacuum, 7 steps) on 16 vCPUs, summing to 3.0 h.", "r²SCAN+U+rVV10 single point, 22 runs (spin-polarised): from 28 s (52 atoms, 24 k-points) to 24 min (156 atoms, 6 k-points, cell with vacuum) on 16 vCPUs, summing to 77 min.", "r²SCAN+U+rVV10 single point with band energies, 8 runs (spin-polarised): from 50 s (52 atoms, 20 k-points, bands at 1 k-point) to 17 min (260 atoms, 4 k-points, bands at 14 k-points, cell with vacuum) on 16 vCPUs (Intel Xeon), summing to 53 min.", "HSE06 single point with band energies (52 atoms, 12 k-points, bands at 1 k-point, spin-polarised): 1.9 min on 16 vCPUs (AMD EPYC).", "HSE06 single point, 5 runs (4 k-points, spin-polarised, cell with vacuum): from 7.8 min to 23 min (both of those: 104 atoms) on 16 vCPUs (Intel Xeon), summing to 71 min.", "Together these used 109 vCPU-hours.", "These runs were for 6 cuts of its faces together."]}}